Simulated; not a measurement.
{"material": "amorphous SiO₂/largely crystalline HfO₂ with an oxide layer of 75% Li and 25% Mo", "family": "dipole layers between amorphous silica and largely crystalline hafnia", "design": {"dopant": "Mo", "codopant": "Li", "share": 75}, "added_cations_1e14_per_cm2": {"Li": 5.44, "Mo": 1.81}, "method": "Learned potentials made this structure. NEP89 quenched the two films, and PET-MAD relaxed them, and then, with every mass set to 25 u, melted the middle of the stack at 5000 K, held it at 3200 K for 4.5 ps, cooled it to 1400 K in 9 ps and then to 100 K, and relaxed it. r²SCAN at 500 eV (PAW, Γ point, dipole correction) then relaxed it for up to 12 steps, towards 0.12 eV/Å. Atoms tagged 0 stayed where the potentials put them, and those tagged 2 moved as one body. The undoped stacks' and crystalline oxides' values were calculated beforehand in the DFT code, with the same PAW files. A threshold shift is the vacuum step of a blank, which is the same stack with a layer of HfO₂, less this stack's.", "check_against_measurements": "This method missed its check: for six elements, differences between mean shifts were 0.32 V off, where 0.25 was allowed and predicting no change gives 0.44. That supports a large change's direction, and not its size. The other quantities are unchecked. No measured shift was compared for Li. No measured shift was compared for Mo.", "limits": "There is no silicon channel, gate metal or fixed charge, and the layer was put at the interface by hand. The potentials have no explicit long-range electrostatics. PET-MAD's energies favour large dipoles more than r²SCAN's do, so it probably exaggerates differences between layers. The slab's free faces can set its gap. The melt's height is fixed by an assumed volume for each oxide, which the added thickness mostly repeats.", "note": "This is one small glass. Its step scatters from glass to glass by 0.6 to 1.2 V, depending on the layer, so only the mean of many is a prediction. A state's shares are as the DFT code divides it among the atoms, and another division would give other shares.", "zero_of_the_shifts": "The blank only adds HfO₂ to HfO₂, which should shift nothing, yet its vacuum step lies 0.26 ± 0.05 V from that of the stack with no layer, for an unknown cause. So the zero of these shifts is unsure by about that much, and those from the blank were mostly more negative than the measured ones.", "threshold_shift_of_all_cells_V": {"mean": -0.818, "standard_error": 0.082, "cells": 128, "mean_from_the_stack_with_no_layer": -0.553}, "r2SCAN": {"vacuum_step_hafnia_less_silica_eV": -1.384, "slab_gap_eV": 1.874, "highest_filled_state_shares": {"O": 0.93, "Si": 0.05, "Hf": 0.0, "Mo": 0.0, "Li": 0.01}, "lowest_empty_state_shares": {"O": 0.39, "Si": 0.02, "Hf": 0.0, "Mo": 0.58, "Li": 0.0}, "threshold_shift_V": -0.239, "largest_force_left_eV_per_angstrom": 0.073, "dopants": {"Li": {"effective_coordination_number": 2.8, "oxygen_bond_angstrom": 1.943, "share_of_its_oxygens_on_Si": 0.45, "share_of_its_oxygens_on_Hf": 0.55}, "Mo": {"effective_coordination_number": 3.82, "oxygen_bond_angstrom": 1.77, "share_of_its_oxygens_on_Si": 0.38, "share_of_its_oxygens_on_Hf": 0.12}}, "Si_O_Si_bridges": 39, "oxygens_on_one_Si": 18, "O_O_bonds": 0}, "structure_from_the_learned_potentials": {"cell_angstrom": [10.5, 10.5, 28.0], "elements": "O Si O Si O O O Si Si Si Si O O O O O O O Si O O O O O O O O Si Si O O O Si Si Si Si O O O O O Si O Si Si O O Si O O O Si Si Si O O Si O O O O O O O O O O Si Si O O Si O O O O Hf O Hf O Hf O O O O O O O Hf O O O O Hf O Hf Hf Hf Hf Hf O O O O O O O O Hf Hf O O O O O O O O Hf Hf O O Hf O Hf O O Hf O Hf O Hf O O Hf O Hf O Hf Hf O Hf O O Mo Mo O O Li O O O O O Li Li O Li Li Li O", "tags": "11100011011101111000110011011101001011001111000111100000000100000100000112211211111112122112122122112222121111211122211212222222211211212212112211111111111111111", "positions_angstrom": [[7.422, 3.841, 13.565], [3.673, 9.25, 14.764], [6.493, 2.635, 9.691], [8.991, 2.382, 6.214], [5.299, 9.043, 7.113], [9.316, 6.219, 5.128], [0.525, 1.096, 14.148], [9.505, 1.532, 10.896], [4.609, 7.704, 7.696], [1.684, 3.024, 10.707], [4.325, 6.8, 16.089], [0.988, 8.743, 12.187], [9.418, 9.768, 7.476], [0.125, 2.631, 10.442], [6.879, 5.675, 9.464], [5.398, 6.007, 11.598], [4.271, 5.077, 9.506], [3.86, 3.095, 8.002], [1.38, 1.75, 6.573], [6.755, 5.609, 5.121], [1.883, 3.547, 12.212], [4.842, 7.553, 9.302], [10.026, 8.776, 5.127], [5.055, 3.831, 5.862], [8.633, 2.136, 12.091], [8.652, 1.048, 9.663], [8.08, 2.36, 7.568], [5.431, 6.165, 10.038], [8.739, 4.199, 14.504], [8.371, 5.503, 15.352], [10.437, 7.407, 7.326], [5.502, 6.166, 15.208], [5.292, 5.45, 5.794], [2.692, 6.386, 6.145], [2.604, 0.763, 9.242], [8.342, 5.941, 8.754], [5.821, 2.089, 12.32], [9.594, 5.462, 9.581], [0.071, 2.704, 6.487], [8.96, 0.892, 5.51], [1.866, 4.126, 9.516], [2.032, 1.212, 14.669], [10.044, 4.495, 13.568], [0.634, 9.516, 10.795], [9.948, 10.167, 5.978], [8.339, 5.241, 7.313], [8.464, 3.611, 5.295], [7.355, 1.664, 8.857], [10.297, 0.238, 11.409], [2.126, 2.394, 15.73], [3.328, 7.754, 15.239], [4.161, 2.634, 6.48], [5.199, 0.071, 7.628], [8.218, 5.172, 5.694], [0.951, 0.298, 5.975], [2.693, 2.35, 5.808], [10.4, 7.28, 5.695], [2.547, 5.174, 7.238], [3.906, 0.121, 8.607], [10.289, 8.53, 9.806], [8.208, 7.57, 8.595], [5.4, 6.366, 7.161], [3.919, 6.022, 5.111], [6.625, 0.3, 8.336], [1.715, 1.569, 8.137], [2.76, 1.835, 10.466], [4.995, 1.237, 6.502], [9.597, 8.398, 8.326], [3.162, 4.442, 8.566], [3.12, 7.67, 7.039], [1.366, 6.71, 5.294], [7.287, 2.331, 12.948], [6.099, 4.495, 17.29], [1.837, 9.725, 22.885], [1.838, 6.227, 22.889], [0.49, 4.361, 17.37], [4.658, 4.502, 18.601], [1.836, 2.724, 22.885], [6.603, 9.758, 17.373], [0.102, 6.293, 19.266], [4.262, 1.229, 18.742], [3.206, 3.106, 18.349], [2.473, 0.663, 18.085], [5.352, 6.277, 19.304], [5.168, 9.674, 19.081], [4.242, 4.477, 20.876], [8.277, 5.948, 18.323], [9.492, 4.483, 20.874], [2.988, 7.976, 22.461], [7.968, 9.751, 18.941], [0.115, 9.778, 19.162], [9.496, 7.975, 20.876], [8.103, 0.46, 16.76], [2.984, 0.975, 22.458], [6.763, 0.978, 21.072], [1.229, 9.633, 17.469], [0.402, 9.725, 21.356], [5.653, 6.227, 21.36], [4.214, 7.882, 18.82], [9.216, 7.874, 18.62], [9.489, 0.982, 20.873], [1.517, 4.477, 21.071], [9.528, 9.729, 22.824], [9.526, 2.729, 22.825], [7.755, 8.052, 17.03], [9.53, 6.227, 22.831], [3.608, 5.953, 17.291], [9.409, 9.416, 14.427], [9.236, 0.924, 15.165], [9.567, 4.429, 18.756], [6.767, 4.478, 21.07], [9.039, 2.882, 15.362], [0.248, 2.548, 19.259], [5.591, 1.047, 17.353], [4.238, 0.976, 20.875], [7.089, 6.226, 22.888], [4.279, 9.728, 22.833], [2.457, 8.271, 18.183], [5.083, 0.635, 13.572], [8.234, 0.977, 22.457], [10.481, 8.104, 17.14], [4.279, 6.224, 22.829], [8.238, 7.976, 22.459], [1.522, 7.976, 21.069], [2.985, 4.474, 22.459], [7.086, 2.729, 22.886], [6.769, 7.975, 21.071], [5.649, 2.728, 21.359], [7.088, 9.725, 22.886], [9.181, 0.954, 18.668], [5.049, 9.979, 15.331], [5.65, 9.726, 21.36], [2.337, 10.124, 15.326], [7.289, 1.115, 14.074], [0.399, 2.727, 21.356], [8.362, 2.77, 18.48], [8.236, 4.477, 22.459], [1.513, 0.976, 21.069], [1.444, 2.609, 17.546], [0.401, 6.228, 21.36], [5.524, 2.778, 19.306], [7.092, 6.159, 16.65], [4.244, 7.982, 20.878], [4.276, 2.726, 22.828], [1.285, 5.051, 13.181], [10.196, 8.158, 13.426], [0.042, 0.938, 16.988], [9.039, 7.396, 12.421], [10.434, 4.04, 8.871], [1.286, 6.167, 11.877], [4.011, 9.483, 13.186], [2.55, 5.27, 14.286], [1.857, 9.995, 9.896], [3.362, 1.478, 13.761], [6.728, 2.66, 17.603], [1.223, 6.366, 17.6], [5.239, 7.881, 17.044], [5.468, 3.513, 10.783], [5.746, 5.769, 13.303], [10.135, 6.609, 10.844], [0.448, 6.909, 14.36]]}, "structure_after_r2SCAN": {"cell_angstrom": [10.5, 10.5, 28.0], "elements": "O Si O Si O O O Si Si Si Si O O O O O O O Si O O O O O O O O Si Si O O O Si Si Si Si O O O O O Si O Si Si O O Si O O O Si Si Si O O Si O O O O O O O O O O Si Si O O Si O O O O Hf O Hf O Hf O O O O O O O Hf O O O O Hf O Hf Hf Hf Hf Hf O O O O O O O O Hf Hf O O O O O O O O Hf Hf O O Hf O Hf O O Hf O Hf O Hf O O Hf O Hf O Hf Hf O Hf O O Mo Mo O O Li O O O O O Li Li O Li Li Li O", "tags": "11100011011101111000110011011101001011001111000111100000000100000100000112211211111112122112122122112222121111211122211212222222211211212212112211111111111111111", "positions_angstrom": [[7.858, 3.953, 13.791], [3.908, 9.456, 14.95], [6.426, 2.63, 9.673], [8.991, 2.382, 6.214], [5.299, 9.043, 7.113], [9.316, 6.219, 5.128], [0.765, 1.166, 14.317], [9.531, 1.558, 10.912], [4.609, 7.704, 7.696], [1.742, 3.03, 10.719], [4.591, 7.084, 16.343], [1.093, 8.802, 12.163], [9.418, 9.768, 7.476], [0.201, 2.595, 10.451], [6.875, 5.679, 9.473], [5.386, 6.03, 11.6], [4.252, 5.125, 9.482], [3.86, 3.095, 8.002], [1.38, 1.75, 6.573], [6.755, 5.609, 5.121], [1.983, 3.622, 12.193], [4.854, 7.579, 9.3], [10.026, 8.776, 5.127], [5.055, 3.831, 5.862], [8.766, 2.261, 12.115], [8.631, 1.114, 9.699], [8.08, 2.36, 7.568], [5.418, 6.181, 10.033], [9.154, 4.276, 14.744], [8.789, 5.565, 15.626], [10.437, 7.407, 7.326], [5.78, 6.458, 15.472], [5.292, 5.45, 5.794], [2.692, 6.386, 6.145], [2.614, 0.781, 9.238], [8.342, 5.941, 8.754], [6.067, 2.347, 12.575], [9.579, 5.458, 9.605], [0.071, 2.704, 6.487], [8.96, 0.892, 5.51], [1.875, 4.126, 9.518], [2.253, 1.366, 14.873], [10.487, 4.58, 13.852], [0.62, 9.537, 10.784], [9.948, 10.167, 5.978], [8.339, 5.241, 7.313], [8.464, 3.611, 5.295], [7.334, 1.681, 8.857], [10.237, 0.21, 11.435], [2.266, 2.558, 15.931], [3.589, 7.937, 15.388], [4.161, 2.634, 6.48], [5.199, 0.071, 7.628], [8.218, 5.172, 5.694], [0.951, 0.298, 5.975], [2.693, 2.35, 5.808], [10.4, 7.28, 5.695], [2.547, 5.174, 7.238], [3.906, 0.121, 8.607], [10.272, 8.533, 9.819], [8.208, 7.57, 8.595], [5.4, 6.366, 7.161], [3.919, 6.022, 5.111], [6.625, 0.3, 8.336], [1.715, 1.569, 8.137], [2.803, 1.837, 10.47], [4.995, 1.237, 6.502], [9.597, 8.398, 8.326], [3.162, 4.442, 8.566], [3.12, 7.67, 7.039], [1.366, 6.71, 5.294], [7.568, 2.491, 13.152], [6.317, 4.643, 17.492], [1.983, 9.9, 23.135], [1.984, 6.403, 23.14], [0.722, 4.534, 17.636], [4.872, 4.682, 18.8], [1.982, 2.9, 23.136], [6.782, 9.909, 17.624], [0.264, 6.465, 19.514], [4.458, 1.402, 18.99], [3.423, 3.282, 18.519], [2.674, 0.82, 18.327], [5.514, 6.461, 19.542], [5.348, 9.86, 19.374], [4.388, 4.653, 21.126], [8.479, 6.063, 18.542], [9.638, 4.658, 21.125], [3.134, 8.151, 22.711], [8.155, 9.899, 19.176], [0.303, 9.953, 19.417], [9.642, 8.15, 21.126], [8.314, 0.552, 16.95], [3.131, 1.151, 22.708], [6.909, 1.153, 21.322], [1.414, 9.788, 17.749], [0.548, 9.901, 21.606], [5.799, 6.402, 21.61], [4.374, 8.072, 19.078], [9.366, 8.01, 18.857], [9.635, 1.157, 21.123], [1.663, 4.653, 21.321], [9.675, 9.905, 23.074], [9.673, 2.905, 23.076], [7.872, 8.138, 17.288], [9.676, 6.402, 23.082], [3.874, 6.178, 17.495], [9.718, 9.458, 14.599], [9.482, 0.99, 15.376], [9.782, 4.572, 19.003], [6.913, 4.654, 21.32], [9.403, 2.945, 15.595], [0.442, 2.705, 19.495], [5.788, 1.195, 17.604], [4.385, 1.152, 21.126], [7.236, 6.402, 23.139], [4.426, 9.903, 23.084], [2.59, 8.388, 18.473], [5.308, 0.82, 13.73], [8.38, 1.153, 22.708], [10.626, 8.284, 17.382], [4.426, 6.4, 23.079], [8.385, 8.152, 22.71], [1.668, 8.152, 21.32], [3.131, 4.65, 22.71], [7.232, 2.904, 23.137], [6.916, 8.151, 21.322], [5.795, 2.904, 21.61], [7.234, 9.901, 23.136], [9.37, 1.099, 18.895], [5.305, 10.192, 15.47], [5.796, 9.901, 21.611], [2.596, 10.308, 15.56], [7.593, 1.24, 14.232], [0.546, 2.903, 21.607], [8.569, 2.914, 18.688], [8.383, 4.653, 22.709], [1.66, 1.152, 21.319], [1.645, 2.76, 17.77], [0.548, 6.403, 21.61], [5.707, 2.963, 19.545], [7.397, 6.214, 16.796], [4.39, 8.158, 21.129], [4.422, 2.902, 23.078], [1.585, 5.214, 13.128], [10.443, 8.231, 13.526], [0.245, 1.057, 17.226], [9.211, 7.435, 12.648], [10.462, 4.046, 8.921], [1.324, 6.202, 11.759], [4.202, 9.681, 13.358], [3.09, 5.514, 13.889], [1.817, 10.036, 9.872], [3.596, 1.672, 13.988], [6.903, 2.816, 17.86], [1.374, 6.565, 17.868], [5.318, 8.265, 17.29], [5.769, 3.632, 10.961], [5.057, 6.125, 13.356], [10.051, 6.593, 10.924], [0.881, 7.011, 14.353]]}, "run_times": ["melt and quench of 2 cells with the learned potential PET-MAD, 64 runs (161 atoms): 2,026 to 5,312 s each on 4 vCPUs (AMD EPYC, Intel Xeon).", "r²SCAN relaxation, 128 runs (161 atoms): 101 to 1,311 s each on 16 vCPUs (AMD EPYC, Intel Xeon).", "HSE06 single point, 4 runs (161 atoms): 416 to 1,036 s each on 16 vCPUs (AMD EPYC, Intel Xeon)."]}